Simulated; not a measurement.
{"formula": "ZnGe(SO4)3", "space_group": "R3c", "property": "orbital make-up of the electronic states", "method": {"name": "r²SCAN, with Löwdin's projections of the states", "program": "our DFT code", "known_error": "In our tests on 61 crystals, our DFT code and VASP agreed within 0.05 eV on a centre and 1 point on a share nine times in ten, but another choice of orbitals often changes a share by 10 to 60% of itself, and typically moves a centre by 0.1 eV, or by 0.3 for an early metal's d and 0.7 for a metal's p."}, "notes": ["Our DFT code projects the states on free atoms' orbitals, made orthogonal by Löwdin's method, and our own script averages over energy, so counts and shares are approximate.", "A shell's centre is the mean energy of the middle 80% of its filled states, over all its element's atoms, and its marks are the means around their 10% and 90% points. Its count includes its share of the bonds, so a formally empty shell has one too.", "In our tests against measurement (in arXiv:1505.05245 and arXiv:2007.11150), r²SCAN put the d states of Zn and Cd 1.6 to 3.2 eV too high.", "Energies are from the valence-band top, and states are counted down to −12 eV, or −17 for Zn 3d and Ge 4s. A shell may have gaps between its marks, so its centre is a mean and needn't be a level. Weight in a distant band can pull a mark far out, and the centre too.", "The shares of the highest filled and the lowest empty state are means over any states that are degenerate with them. Those within 0.3 eV can differ, since a flatter band nearby can outweigh that state.", "The rest of the states lies in shells that aren't named, such as most elements' outer s, or in no orbital, as between the atoms. Most metals' empty p shells aren't projected on, so their neighbours' counts and shares take in part of that weight.", "The remaining notes are on the crystal's structure and ground state.", "The gap in r²SCAN is typically 20 to 30% too narrow, by our tests."], "caution": "Some of these results are doubtful; see the notes after them.", "structure": {"cell": {"a": 7.963, "c": 23.209}, "sites": [["Zn", "6a", 0, 0, 0.0047], ["Ge", "6a", 0, 0, 0.1988], ["S", "18b", 0.0545, 0.3668, 0.2712], ["O", "18b", 0.0791, 0.2276, 0.5623], ["O", "18b", 0.0938, 0.2137, 0.2485], ["O", "18b", 0.0953, 0.478, 0.6231], ["O", "18b", 0.1925, 0.4379, 0.3225]], "relaxed_in": "r²SCAN", "starting_structure": "a calculated one from the Materials Project"}, "values": {"filled_shells": {"Zn 3d": {"electrons_per_atom": 10.0, "centre_eV": -3.55, "lower_mark_eV": -5.3, "upper_mark_eV": -1.9}, "Ge 4s": {"electrons_per_atom": 0.6, "centre_eV": -10.7, "lower_mark_eV": -12.4, "upper_mark_eV": -4.5}, "Ge 4p": {"electrons_per_atom": 1.1, "centre_eV": -7.82, "lower_mark_eV": -10.3, "upper_mark_eV": -3.4}, "S 3p": {"electrons_per_atom": 1.2, "centre_eV": -6.35, "lower_mark_eV": -8.4, "upper_mark_eV": -3.0}, "O 2p": {"electrons_per_atom": 4.9, "centre_eV": -3.09, "lower_mark_eV": -7.7, "upper_mark_eV": -0.4}}, "shares_within_0.3_eV_of_the_valence_band_top_percent": {"O 2p": 93, "Zn 3d": 5, "the rest": 1}, "shares_within_0.3_eV_of_the_conduction_band_bottom_percent": {"Ge 4s": 43, "O 2p": 15, "S 3p": 9, "the rest": 34}, "shares_of_the_highest_filled_state_percent": {"O 2p": 93, "Zn 3d": 5, "the rest": 1}, "shares_of_the_lowest_empty_state_percent": {"Ge 4s": 43, "O 2p": 13, "S 3p": 9, "the rest": 35}}, "ground_state": {"method": "r²SCAN", "program": "our DFT code", "energy_above_hull_meV_per_atom": 3, "magnetic_order": "none"}, "notes_on_the_results": {"notes": ["What a shell has below the lowest energy that is counted, as in the 2s bands of N, O and F, is left out, so its count can be short. That limit may run through a band here, so the marks and centres of Ge 4p may depend on it.", "The remaining notes are on the crystal's structure and ground state.", "The crystal's relaxation moved far from the starting structure."]}, "run_times": {"this_property": ["Our DFT code, r²SCAN single point with density of states (34 atoms, 4×4×4 k-mesh, 9×9×9 k-mesh for the density of states): 75 s on 16 vCPUs (AMD EPYC)."]}}